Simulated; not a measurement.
{"formula": "YCuTe2", "space_group": "P3m1", "property": "electronic permittivity and Born charges", "method": {"name": "HSE06 perturbation theory, with the ions held, on the structure from r²SCAN+rVV10", "program": "dft", "known_error": "In our tests of HSE06 on 19 crystals without moments, the electronic permittivity was typically 2% from the measured one, and at worst 35% too low."}, "notes": ["The indices and the reflectance, at normal incidence, hold well below the gap and above the vibrations, and the polarisability is by Clausius and Mossotti's relation. A single permittivity is a mean over directions, and the single index and the reflectance follow from the mean electronic permittivity. The principal indices are listed lowest first, and the birefringence is their spread.", "Tensors have x along a and y in the plane of a and b, and a Born tensor is that of the atom at its site's listed position, with a row for each direction of the field. An element's sites are numbered in the structure's order.", "The structure's stability wasn't tested in HSE06.", "The values leave out spin–orbit coupling.", "The remaining notes are on the crystal's structure and ground state.", "r²SCAN+rVV10 puts Cu's and Ag's filled d levels too high, so such a compound's gap is typically 0.6 to 1.1 eV too narrow, and can close.", "With spin–orbit coupling a gap in r²SCAN+rVV10 is usually too narrow, so it needn't be nearer the real one than the gap without."], "caution": "Some of these results are doubtful; see the notes after them.", "structure": {"cell": {"a": 4.323, "c": 6.856}, "sites": [["Y", "1a", 0, 0, 0], ["Cu", "1b", "1/3", "2/3", 0.3732], ["Te", "1b", "1/3", "2/3", 0.7523], ["Te", "1c", "2/3", "1/3", 0.2771]], "relaxed_in": "r²SCAN+rVV10", "starting_structure": "a calculated one from the Open Quantum Materials Database"}, "values": {"electronic_permittivity": 9.42, "refractive_index": 3.07, "principal_refractive_indices": [3.047, 3.08, 3.08], "birefringence": 0.033, "reflectance_below_the_gap": 0.259, "electronic_polarisability_Å3_per_formula_unit": 19.5, "electronic_permittivity_tensor": [[9.49, 0, 0], [0, 9.49, 0], [0, 0, 9.29]], "born_charges_e": [{"site": "Y", "mean": 3.7, "tensor": [[4.16, 0, 0], [0, 4.16, 0], [0, 0, 2.77]]}, {"site": "Cu", "mean": 0.92, "tensor": [[0.8, 0, 0], [0, 0.8, 0], [0, 0, 1.15]]}, {"site": "Te1", "mean": -2.35, "tensor": [[-2.35, 0, 0], [0, -2.35, 0], [0, 0, -2.34]]}, {"site": "Te2", "mean": -2.26, "tensor": [[-2.61, 0, 0], [0, -2.61, 0], [0, 0, -1.58]]}]}, "ground_state": {"method": "r²SCAN+rVV10", "program": "dft", "energy_above_hull_meV_per_atom": 29, "magnetic_order": "none"}, "notes_on_the_results": {"notes": ["Where the gap without exact exchange is narrow or closed, as it is here, HSE06's electronic permittivity can be far off.", "The remaining notes are on the crystal's structure and ground state.", "Another structure of this formula, one from the Materials Project in space group P2/m, lies 7 meV per atom below the crystal."]}, "run_times": {"this_property": ["HSE06 single point (4 atoms, 48 k-points): 10 s on 16 vCPUs (AMD EPYC).", "HSE06 DFPT permittivity and Born charges with their ground state (4 atoms, 48 k-points, 600-point k-mesh for the field's response in a reduced basis, 1,568-point k-mesh for the sum of the electric susceptibility, 18-point k-mesh for the exact exchange in that response): 4.0 min on 32 vCPUs (AMD EPYC).", "Together these used 2.2 vCPU-hours."]}}